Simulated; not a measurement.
{"formula": "Zn5SeS4", "space_group": "I-4m2", "property": "point defect", "of": {"defect": "Zn vacancy", "site": ["Zn", "4e", 0, 0, 0.1957]}, "method": {"name": "r²SCAN supercell at one k-point, searched from several starting structures in PBEsol, corrected for its size, and set against HSE06's band edges", "program": "VASP 6.6.1, with our DFT code for the band edges and the permittivity, and pydefect 0.10.1 for the correction", "known_error": "This sort of defect wasn't checked systematically, but donors' levels deeper than 0.1 eV were 0.4 eV from measured ones on average, and anion vacancies' 0.6 eV, and localised holes were up to 0.8 eV too deep; formation energies were 0.5 eV off for Schottky and Frenkel pairs, nearly all in halides, and a like calculation of neutral oxygen vacancies was 0.8 eV off."}, "notes": ["Charges from +4 to −2 were calculated, in a supercell of 90 atoms whose images lie 11.6 Å apart. There, at one mean-value k-point, away from Γ, VASP relaxed 37 defect structures with PBEsol, and then, with r²SCAN, the best at each charge that the defect held. A relaxation stops, often at its first step in the second functional, once it is predicted to gain under 4 meV more in the first or 8 meV in the second, and that gain is counted. One that runs out of steps may have up to 50 meV left. The size correction (after Kumagai and Oba) uses a static permittivity of 8.7. Of three sites it is on the one that is lowest at a charge of −2, by 0.15 and 0.17 eV in PBEsol. Its other charges were started only there, and on another site its levels may differ.", "At a charge of 0 or above, the vacancy's holes can bond the anions around it in many ways. So further starting structures brought those anions together, or moved one towards the empty site. The most promising new structures, if any, were also relaxed in r²SCAN, and count where it finds them clearly lower. A still lower one isn't ruled out.", "The remaining notes are on the crystal's structure and ground state.", "The gap in r²SCAN is typically 20 to 30% too narrow, by our tests."], "caution": "Some of these results are doubtful; see the notes after them.", "values": {"host_band_gap_eV": 3.05, "stable_charges": [2, 0, -1, -2], "further_charges_may_be_stable": true, "transition_levels": [{"charges": "+2/0", "above_valence_band_eV": 0.37, "below_conduction_band_eV": 2.67}, {"charges": "0/-1", "above_valence_band_eV": null, "below_conduction_band_eV": null}, {"charges": "-1/-2", "above_valence_band_eV": 1.35, "below_conduction_band_eV": 1.69, "kind": "hole localised at the defect"}], "formation_energy_with_fermi_level_at_valence_band_top_eV": {"+4": 2.35, "+3": 1.78, "+2": 1.6, "0": 2.35, "-1": 2.83, "-2": 4.18}, "formation_energy_with_fermi_level_in_mid_gap_eV": 1.13, "growth_for_these_energies": {"favours_the_defect": "most", "chemical_potentials_from_elements_at_0_K_eV": {"Zn": -1.7}, "in_equilibrium_with": ["the phases into which the crystal would decompose, in its place", "elemental Se", "solid ZnSe from the Materials Project"]}, "opposite_growth": {"chemical_potentials_from_elements_at_0_K_eV": {"Zn": 0.0}, "in_equilibrium_with": ["the phases into which the crystal would decompose, in its place", "elemental Zn"], "adds_to_formation_energy_eV": 1.7}, "unpaired_electrons": {"+2": 0, "0": 0, "-1": 1, "-2": 0}, "capture_of_a_carrier": {"charge_before": -1, "captures": "electron", "zero_phonon_line_eV": 1.69, "relaxation_energy_eV": 0.37, "mean_phonon_energy_meV": 21, "huang_rhys_factor": 17.3, "classical_barrier_to_nonradiative_capture_eV": 1.18, "emission_peak_if_radiative_eV": 1.32, "emission_width_at_300_K_eV": 0.33}}, "structure": {"cell": {"a": 3.851, "c": 27.201}, "sites": [["Zn", "2a", 0, 0, 0], ["Zn", "4e", 0, 0, 0.1957], ["Zn", "4e", 0, 0, 0.4022], ["Se", "2c", 0, 0.5, 0.25], ["S", "4f", 0, 0.5, 0.0489], ["S", "4f", 0, 0.5, 0.6468]], "relaxed_in": "r²SCAN", "starting_structure": "a calculated one from the Materials Project"}, "ground_state": {"method": "r²SCAN", "program": "our DFT code", "energy_above_hull_meV_per_atom": 6, "magnetic_order": "none"}, "notes_on_the_results": {"notes": ["Aligned by the mean electrostatic potential, HSE06's valence-band top lies 0.41 eV below r²SCAN's, and its conduction-band bottom 0.20 eV above r²SCAN's, whose gap is 2.43 eV with the supercell's settings. Unless it is said below, a deep level stays put while those edges move, so its depth changes by that edge's shift.", "The level (+2/0) takes more than one electron at once, and there the charge +1 lies at most 0.37 eV higher (which is what a free hole adds to the charge of 0), so the size of any negative U isn't known. The level (0/−1) isn't settled, since if the localised hole comes out too deep, it comes out too near the valence band. The crossing (0/−2) doesn't depend on that, and lies 0.92 eV above the valence-band top. At the level (−1/−2) the hole is localised on a single Se (one with 3 Zn neighbours). Its energy is taken from the orbital that it empties, in the distorted cell with that orbital filled, since r²SCAN would spread it out, and moves with the valence-band top from r²SCAN to HSE06.", "At a charge of −2, its 2 nearest S (at first 2.34 Å away) move about 0.05 Å inwards, and its 2 nearest Se (at first 2.43 Å away) move about 0.15 Å inwards. At a charge of 0, its 2 nearest S (at first 2.34 Å away) move about 0.05 Å inwards, and its 2 nearest Se (at first 2.43 Å away) move about 0.45 Å inwards, and two Se have formed a bond of 2.43 Å. At a charge of +2, one Se atom nearby moves 2.9 Å, into the empty site, and then has 2 S at 2.45 Å and 1 Se at 2.55 Å. At a charge of −1 the defect has the localised hole. 50% of its orbital is on one Se, with 29% in all on two more Se nearby. The first Se's 3 bonds to Zn, of 2.37 Å, lengthen by between 0.03 and 0.07 Å. The Se moves 0.26 Å relative to those neighbours.", "At a charge of +4 it or the atoms near it can rearrange, but the best such structure that was found misses being stable by 0.75 eV where it comes nearest: one Se atom nearby moves 2.4 Å, into the empty site, and then has 2 S at 2.25 Å and 1 Se at 2.40 Å.", "These energies put the crystal 6 meV per atom above its competing phases of other formulas, which is within the functional's error, so it is taken as level with them, which narrows the chemical potentials' range or fixes them.", "At a charge of −1 the defect can capture an electron from the conduction-band bottom, which frees 1.69 eV. The atoms then move, by 3.5 amu^½ Å in mass-weighted distance, and give 0.37 eV to phonons, so the emission peaks at 1.32 eV. Of that relaxation, 0.11 eV is the correction for the cell's size, mostly for the ions' polarisation beyond it. The motion and its forces are only those within the cell. By the forces that set off that motion, the phonons' mean energy is 21 meV, and so the Huang–Rhys factor is 17. That makes the band 0.21 eV wide at half its height in the cold, and 0.33 eV at 300 K. The two states' parabolas cross 1.2 eV up, which is the classical barrier to capture without light. Any error in HSE06's gap passes into these energies. Stiff modes rule the phonons' mean energy, so the Huang–Rhys factor is a lower bound. In our tests in GaN, this method's emission peaks were 0.15 to 0.9 eV too low.", "These numbers aren't settled, and are only for information. Counted from the valence-band top, the runs put the level (0/−1) at 0.48 eV.", "With the Fermi level less than 0.96 eV below the conduction-band bottom its energy is below zero, so it would form until it had pushed the Fermi level back.", "At a charge of +3, where it isn't stable, the last carriers may be the band's own, which only so small a cell holds near the defect. The size correction reaches 2.4 eV, so the energy at a charge of +4 is less sure. The level (+2/0) lies inside r²SCAN's own valence band, and would leave the gap if it moved with that edge to HSE06's. At a charge of +2 it has in effect become Se on Zn's site beside a vacancy of Se. No barrier to that change was calculated, so a plain vacancy may persist, with other levels. Only the nearest neighbours are listed, so longer bonds may be left out. HSE06 often makes so wide a gap too narrow, by a few tenths of an eV or, in the widest, by over 2 eV, so levels may lie further from one edge or both than is given, and one just inside the true gap may be missed. The edges' error also passes into the formation energies of charged states, and of those with a shallow or localised carrier."]}, "run_times": {"this_property": ["Our DFT code, r²SCAN single point (10 atoms, 49 k-points): 9 s on 4 vCPUs (AMD EPYC).", "Our DFT code, HSE06 single point (10 atoms, 49 k-points): 41 s on 16 vCPUs (AMD EPYC).", "Our DFT code, r²SCAN single point with band energies (10 atoms, 144 k-points, bands at 4 k-points): 14 s on 4 vCPUs (AMD EPYC).", "Our DFT code, r²SCAN DFPT Γ-point phonons, permittivity and Born charges with their ground state (10 atoms, 81 k-points, further k-points of its own for the field's response): 33 s on 16 vCPUs (AMD EPYC).", "pydefect, finite-size charge corrections, 43 runs: 2 to 9 s each on 4 vCPUs, summing to 2.4 min.", "Its runs, timed or not, include those on the perfect crystal, and any on an element, but not those behind its hull of competing phases."]}}